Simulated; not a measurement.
{"formula": "BaSr2Pd2", "space_group": "P4/mbm", "property": "relaxed structure and formation energy", "method": {"name": "r²SCAN", "program": "dft", "known_error": "On alloys and other crystals with few anions or none in our tests, it missed measured formation enthalpies by 0.05 eV per atom and volumes by 1.5% on average. Its competing phases and elements may have used any of our builds. Put on one zero, their energies agreed within 0.13 meV per atom in nine of ten, but about one magnetic run in fifty ended in another state."}, "notes": ["A learned potential took the relaxation's first steps, and DFT finished it. No distortion of lower symmetry was looked for, except any that an order of spins or orbitals brings, so the crystal may be unstable against one.", "The hull is built from a list of measured and predicted phases of these elements, in the same method. Most of those were relaxed by a learned potential and then loosely by DFT, which in a few left the potential's cell as it was.", "In our tests the cohesive energies of 22 transition metals missed by 0.4 eV per atom on average, and a compound carries its elements' errors in proportion.", "The states at the Fermi level are averaged over about 0.1 eV.", "The formation energy is relative to bcc Ba, fcc Sr (ferromagnetic in r²SCAN, unlike the real metal; the moments lower that metal by about 8 meV per Sr atom) and fcc Pd (ferromagnetic in r²SCAN, unlike the real metal; the moments lower that metal by about 10 meV per Pd atom).", "Our list of phases has no other structure of this formula, so none was compared."], "values": {"formation_energy_eV_per_atom": -0.466, "energy_above_hull_meV_per_atom": 61, "cohesive_energy_eV_per_atom": 3.23, "band_gap_eV": 0.0, "states_at_fermi_level_per_eV_per_atom": 0.25, "unenhanced_sommerfeld_coefficient_mJ_per_K2_per_mol_of_atoms": 0.58, "density_g_per_cm3": 5.57, "volume_Å3_per_atom": 31.34, "magnetic_order": "none", "dimensions_of_bonding": 3, "is_polar": false, "nearest_neighbours_Å": {"Pd–Pd": 2.8, "Sr–Pd": 3.27, "Ba–Pd": 3.3}, "neighbours": {"Ba": "4 Pd at 3.30 Å and 8 Sr at 3.86 Å [distorted cuboctahedron]", "Sr": "6 Pd (4 at 3.27 and 2 at 3.46 Å), 1 Sr at 3.72 Å and 4 Ba at 3.86 Å", "Pd": "1 Pd at 2.80 Å, 6 Sr (4 at 3.27 and 2 at 3.46 Å) and 2 Ba at 3.30 Å"}, "lowest_mixture_of_other_formulas": [{"formula": "Sr3Pd2", "space_group": "R-3", "share_of_atoms": 0.667, "formation_energy_eV_per_atom": -0.538, "structure_is_by_analogy": true}, {"formula": "Ba2Pd", "space_group": "R3m", "share_of_atoms": 0.2, "formation_energy_eV_per_atom": -0.452, "structure_is_from": "OQMD"}, {"formula": "BaPd", "space_group": "P6_3/mmc", "share_of_atoms": 0.133, "formation_energy_eV_per_atom": -0.589, "structure_is_from": "the Materials Project"}], "energy_above_that_mixture_meV_per_atom": 61}, "structure": {"cell": {"a": 8.268, "c": 4.585}, "sites": [["Ba", "2a", 0, 0, 0], ["Sr", "4h", 0.1589, 0.6589, 0.5], ["Pd", "4g", 0.3804, 0.8804, 0]], "relaxed_in": "r²SCAN", "before_relaxation": {"source": "a calculated one from the Alexandria database", "space_group": "P4/mbm", "cell": {"a": 8.362, "c": 4.575}, "sites": [["Ba", "2a", 0, 0, 0], ["Sr", "4h", 0.1583, 0.6583, 0.5], ["Pd", "4g", 0.3796, 0.8796, 0]]}}, "notes_on_the_results": {"notes": ["No lower state came from starting with parallel spins.", "Its electrons could fill whole bands, but these overlap the next by at least 0.85 eV."]}, "run_times": {"relaxation_and_ground_state": ["The learned potential PET-MAD, first guess at the structure, which DFT may not use (10 atoms): 12 s on 4 vCPUs (AMD EPYC).", "r²SCAN single point, 5 runs (10 atoms): from 13 s (45 k-points, spin-polarised) to 47 s (108 k-points, spin-polarised, light settings) on 4 vCPUs, summing to 2.2 min.", "r²SCAN relaxation (10 atoms, 128 k-points, 6 steps): 12 s on 16 vCPUs (AMD EPYC).", "r²SCAN single point with band energies (10 atoms, 160 k-points, bands at 98 k-points): 15 s on 16 vCPUs (AMD EPYC).", "Together these used 17 vCPU-minutes."]}}